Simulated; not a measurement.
{"reaction": "GaCl2(OSiH3) → GaCl2 + OSiH3", "what": "Loss of OSiH3 from dichloro(siloxo)gallium as a radical, in the gas", "ligands": {"OSiH3": "siloxo"}, "about": "Each species is calculated as one uncharged molecule in vacuum, in its lowest form found, whatever its form in a real solid, liquid or vapour. Molecules are chosen to fill series, and some have never been made.", "series": ["Loss of OSiH3 from MCl2(OSiH3) as a radical, in the gas", "Loss of X from GaCl2X as a radical, in the gas"], "method": {"program": "The DFT code, in Gaussian basis sets, with all electrons and scalar relativity (X2C).", "structures": "Shapes, conformers and spins were searched with the learned potential OrbMol-v2. The lowest few of each spin were then relaxed in PBE0-D3(BJ), which also gave the harmonic vibrations. That used x2c-TZVPPall on C and H, and the energies' basis on other atoms.", "energies": "Single points on those structures, each with a search for lower electronic states, in x2c-TZVPPall (quadruple zeta from K on) with added diffuse functions, and with no counterpoise correction. Open shells are unrestricted, and so is a singlet where that lowers it. Each species has the spin that is lowest in ωB97M-V, which is the main method. ωB97M(2) is a double hybrid.", "CCSD(T)": "On restricted Hartree–Fock orbitals, in x2c-TZVPPall, plus MP2's change on going to x2c-QZVPPall with added diffuse functions. Hf to Hg instead have cc-pwCVTZ-PP and cc-pwCVQZ-PP, with core potentials. The valence is correlated, with any shells just under it, and the rest is frozen. It isn't extrapolated to a complete basis.", "thermal_terms": "An ideal gas at 1 bar, of rigid rotors with PBE0-D3(BJ)'s unscaled harmonic vibrations. The entropy of modes under about 100 cm⁻¹ is damped by Grimme's formula. Only one conformer counts, so entropies and free energies of floppy molecules are rough. All the methods share these terms, and the spin–orbit shift.", "charges_and_bond_orders": "Intrinsic charges and spin populations come from the DFT code's own form of intrinsic atomic orbitals, and bond orders are Wiberg–Mayer indices in similar orbitals.", "spin_orbit_coupling": "Only degenerate radicals' first-order lowering is counted, from their PBE0 orbitals, or for a free atom from the DFT code's built-in PBE atom."}, "check_against_measurements": "This reaction counts as unchecked, as the check had too few cases like it. On 36 measured main-group bond enthalpies (nearly all to H, halogens or alkyls, and none of them to Ga or In), ωB97M-V is off by a mean of 10 kJ/mol (3.1%), and passes the marks that were set beforehand.", "check_of_the_search": "Of 139 random reactions that were searched again, with 2.5 times the effort and other random starts, 0 of 263 species and 2 of 32 saddles came out over 4 kJ/mol lower. The largest fall in a barrier was 41 kJ/mol (13%). The reaction enthalpies moved by a mean of 0.1 kJ/mol (0.04%). That leaves out 1 whose repeat hadn't ended.", "products_less_reactants": {"enthalpy_at_298_K_kJ_per_mol": {"ωB97M-V": 421.8, "PBE0-D3(BJ)": 407.5, "r²SCAN-D4": 403.8, "ωB97M(2)": 436.1, "CCSD(T)": 442.5}, "agreement": "The 5 values agree on its sign. They span 39 kJ/mol, or 9% of ωB97M-V's.", "its_parts_kJ_per_mol": {"ωB97M-V electronic energy": 432.7, "spin–orbit shift": -0.7, "PBE0-D3(BJ) zero-point energy": -11.1, "heating to 298 K": 1.0}, "PBE0-D3(BJ)_entropy_at_298_K_J_per_mol_K": 161, "ωB97M-V_Gibbs_energy_at_1_bar_kJ_per_mol": {"298 K": 374, "500 K": 338, "700 K": 303}, "D3(BJ)_dispersion's_part_of_PBE0's_value_kJ_per_mol": 7.2}, "the_broken_bond_in_PBE0-D3(BJ)": {"ligand": "OSiH3", "distances_Å": {"Ga–O": 1.747}, "bond_order": 0.84, "relaxed_force_constant_N_per_m": 409, "ligand's_intrinsic_charge_e": -0.42, "ligand's_Bader_charge_e": -0.63, "electronic_energy_to_part_the_unrelaxed_fragments_kJ_per_mol": 423, "their_relaxation_afterwards_kJ_per_mol": {"the rest": -4, "the ligand": -3}}, "ceilings_on_the_rate": {"method": "A rough ceiling, as no path was searched: the equilibrium constant, times the rate at which the two products would rejoin if every collision of hard spheres 5 Å across did so, and at most kT/h. A barrier to rejoining, a change of spin or the need to line up makes the real rate lower, perhaps by powers of ten. It's the forward rate alone, in the high-pressure limit, so a small molecule at a reactor's pressure can be far slower, and a surface far faster. The rates aren't checked against measurements, and an error of 10 kJ/mol changes one 8-fold at 300 °C. The methods share their entropies, whose error can be tenfold too, and isn't in the spread.", "200 °C": {"log10_of_the_rate_per_s": {"ωB97M-V": -28.1, "PBE0-D3(BJ)": -26.5, "r²SCAN-D4": -26.1, "ωB97M(2)": -29.6, "CCSD(T)": -30.4}, "spread_across_methods_in_powers_of_ten": 4.3, "in_ωB97M-V": {"set_by": "the products' parting", "ΔH_kJ_per_mol": 420, "log10_of_the_prefactor_of_exp(−ΔH/RT)_per_s": 18.3}}, "300 °C": {"log10_of_the_rate_per_s": {"ωB97M-V": -19.9, "PBE0-D3(BJ)": -18.6, "r²SCAN-D4": -18.3, "ωB97M(2)": -21.2, "CCSD(T)": -21.8}, "spread_across_methods_in_powers_of_ten": 3.5, "in_ωB97M-V": {"set_by": "the products' parting", "ΔH_kJ_per_mol": 419, "log10_of_the_prefactor_of_exp(−ΔH/RT)_per_s": 18.3}}, "400 °C": {"log10_of_the_rate_per_s": {"ωB97M-V": -14.2, "PBE0-D3(BJ)": -13.0, "r²SCAN-D4": -12.8, "ωB97M(2)": -15.3, "CCSD(T)": -15.8}, "spread_across_methods_in_powers_of_ten": 3.0, "in_ωB97M-V": {"set_by": "the products' parting", "ΔH_kJ_per_mol": 418, "log10_of_the_prefactor_of_exp(−ΔH/RT)_per_s": 18.3}}}, "species": [{"species": "GaCl2(OSiH3)", "name": "dichloro(siloxo)gallium", "formula": "H3Cl2GaOSi", "spin": "singlet", "starts_relaxed": {"by the learned potential": 24, "by DFT, until clearly higher": 5}, "in_PBE0-D3(BJ)": {"bonds_to_the_centre": [{"ligand": "Cl", "count": 1, "distances_Å": {"Ga–Cl": 2.109}, "bond_order": 0.98, "relaxed_force_constant_N_per_m": 261, "ligand's_intrinsic_charge_e": -0.29}, {"ligand": "Cl", "count": 1, "distances_Å": {"Ga–Cl": 2.098}, "bond_order": 1.02, "relaxed_force_constant_N_per_m": 274, "ligand's_intrinsic_charge_e": -0.28}, {"ligand": "OSiH3", "count": 1, "distances_Å": {"Ga–O": 1.747}, "bond_order": 0.84, "relaxed_force_constant_N_per_m": 409, "ligand's_intrinsic_charge_e": -0.42}], "angles_degrees": {"Cl–Ga–Cl": [121], "Cl–Ga–O": [119, 120]}, "centre's_charge_e": {"intrinsic": 1.0, "Bader": 1.73}, "dipole_moment_D": 0.56, "highest_filled_level_eV": -9.07, "orbital_gap_eV": 7.17, "zero_point_energy_kJ_per_mol": 83.9, "entropy_at_298_K_J_per_mol_K": 392, "strongest_harmonic_infrared_bands_[cm⁻¹,km/mol]": [[952, 128], [972, 532], [1014, 193], [2216, 207], [2239, 120]], "atoms_Å": "Ga 0.000 0.000 0.000; Cl -0.704 1.951 -0.382; Cl -0.606 -1.060 1.707; Si 1.818 -0.304 -2.533; O 1.108 -0.755 -1.120; H 0.790 0.031 -3.553; H 2.688 0.883 -2.324; H 2.637 -1.445 -3.006"}}, {"species": "GaCl2", "name": "gallium dichloride", "formula": "Cl2Ga", "spin": "doublet", "⟨S²⟩_in_ωB97M-V": 0.754, "starts_relaxed": {"by the learned potential": 8, "by DFT, until clearly higher": 3}, "in_PBE0-D3(BJ)": {"bonds_to_the_centre": [{"ligand": "Cl", "count": 2, "distances_Å": {"Ga–Cl": 2.154}, "bond_order": 1.04, "relaxed_force_constant_N_per_m": 208, "ligand's_intrinsic_charge_e": -0.29}], "angles_degrees": {"Cl–Ga–Cl": [119]}, "centre's_charge_e": {"intrinsic": 0.58, "Bader": 1.1}, "centre's_intrinsic_spin_population": 0.69, "dipole_moment_D": 1.74, "highest_filled_level_eV": -7.15, "orbital_gap_eV": 2.98, "zero_point_energy_kJ_per_mol": 5.3, "entropy_at_298_K_J_per_mol_K": 302, "strongest_harmonic_infrared_bands_[cm⁻¹,km/mol]": [[113, 4], [363, 22], [412, 102]], "atoms_Å": "Ga 0.000 0.000 0.000; Cl -2.016 -0.518 0.554; Cl 1.107 -1.304 -1.309"}}, {"species": "OSiH3", "name": "siloxyl radical", "formula": "H3OSi", "smiles": "[O][SiH3]", "spin": "doublet", "⟨S²⟩_in_ωB97M-V": 0.754}], "run_times": ["search over shapes, conformers and spins, with the learned potential OrbMol-v2, 3 runs (3 to 8 atoms): 12 to 41 s each on 4 vCPUs (AMD EPYC).", "PBE0-D3(BJ) relaxations and vibrations, in the DFT code, 3 runs (3 to 8 atoms): 57 to 426 s each on 4 vCPUs (AMD EPYC).", "single points in four functionals, with PBE0's charges and bond orders, in the DFT code, 3 runs (3 to 8 atoms): 21 to 73 s each on 4 vCPUs (AMD EPYC).", "CCSD(T) in a triple-zeta basis, and MP2 in a quadruple-zeta one, in the DFT code (8 atoms): 32 s on 16 vCPUs (AMD EPYC).", "CCSD(T) in a triple-zeta basis, and MP2 in a quadruple-zeta one, in the DFT code, 2 runs (3 to 5 atoms): 15 to 19 s each on 4 vCPUs (AMD EPYC).", "PBE0-D3(BJ) single points of the two unrelaxed fragments, in the DFT code (5 atoms): 13 s on 4 vCPUs (AMD EPYC)."]}